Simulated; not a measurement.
{"formula": "FrLiCdPo2", "space_group": "I-4m2", "property": "orbital make-up of the electronic states", "method": {"name": "r²SCAN+rVV10, with Löwdin's projections of the states", "program": "our DFT code", "known_error": "In our tests on 61 crystals, our DFT code and VASP agreed within 0.05 eV on a centre and 1 point on a share nine times in ten, but another choice of orbitals often changes a share by 10 to 60% of itself, and typically moves a centre by 0.1 eV, or by 0.3 for an early metal's d and 0.7 for a metal's p."}, "notes": ["Our DFT code projects the states on free atoms' orbitals, made orthogonal by Löwdin's method, and our own script averages over energy, so counts and shares are approximate.", "A shell's centre is the mean energy of the middle 80% of its filled states, over all its element's atoms, and its marks are the means around their 10% and 90% points. Its count includes its share of the bonds, so a formally empty shell has one too.", "In our tests against measurement (in arXiv:1505.05245 and arXiv:2007.11150), r²SCAN put the d states of Zn and Cd 1.6 to 3.2 eV too high.", "Energies are from the valence-band top, and states are counted down to −17 eV. A shell may have gaps between its marks, so its centre is a mean and needn't be a level. Weight in a distant band can pull a mark far out, and the centre too.", "The shares of the highest filled and the lowest empty state are means over any states that are degenerate with them. Those within 0.3 eV can differ, since a flatter band nearby can outweigh that state.", "These states are calculated without spin–orbit coupling, which would split Po 6p, and could mix or swap the make-up of the band edges.", "The remaining notes are on the crystal's structure and ground state.", "Nearly all the compounds of Fr and Po from which the hull is built are copies of like elements' compounds, so a missing competing phase is likelier than usual.", "The ground state's two gaps alone don't show whether spin–orbit coupling has inverted the bands.", "Without spin–orbit coupling, the gap in r²SCAN+rVV10 of a compound of Pb, Bi or Po can be far wider than the real one, as it is in PbTe and Bi₂Te₃.", "With spin–orbit coupling a gap in r²SCAN+rVV10 is usually too narrow, unless the bands are inverted, so it needn't be nearer the real one than the gap without."], "caution": "Some of these results are doubtful; see the notes after them.", "structure": {"cell": {"a": 4.752, "c": 16.031}, "sites": [["Fr", "2a", 0, 0, 0], ["Li", "2c", 0, 0.5, 0.25], ["Cd", "2d", 0, 0.5, 0.75], ["Po", "4e", 0, 0, 0.3584]], "relaxed_in": "r²SCAN+rVV10", "starting_structure": "a guess, made by putting other elements into another crystal's structure, with its cell estimated from like compounds, by learned potentials and a fit to DFT's volumes"}, "values": {"filled_shells": {"Cd 4d": {"electrons_per_atom": 10.0, "centre_eV": -8.35, "lower_mark_eV": -8.5, "upper_mark_eV": -8.2}, "Po 6p": {"electrons_per_atom": 5.1, "centre_eV": -1.41, "lower_mark_eV": -3.3, "upper_mark_eV": -0.4}}, "shares_within_0.3_eV_of_the_valence_band_top_percent": {"Po 6p": 96, "Cd 4d": 1, "the rest": 3}, "shares_within_0.3_eV_of_the_conduction_band_bottom_percent": {"Po 6p": 22, "the rest": 78}, "shares_of_the_highest_filled_state_percent": {"Po 6p": 96, "Cd 4d": 2, "the rest": 2}, "shares_of_the_lowest_empty_state_percent": {"Po 6p": 14, "the rest": 86}}, "ground_state": {"method": "r²SCAN+rVV10", "program": "our DFT code", "energy_above_hull_meV_per_atom": 0, "magnetic_order": "none"}, "notes_on_the_results": {"notes": ["At the conduction-band bottom the band is so light that few k-points lie near it, so the shares within 0.3 eV of it may be off by 10 points.", "The rest of the states lies in shells that aren't named, such as most elements' outer s, or in no orbital, as between the atoms. At the conduction-band bottom it is so large that the named shells are a poor description. Most metals' empty p shells aren't projected on, so their neighbours' counts and shares take in part of that weight."]}, "run_times": {"this_property": ["Our DFT code, r²SCAN+rVV10 single point with density of states (5 atoms, 6×6×6 k-mesh, 12×12×12 k-mesh for the density of states): 29 s on 16 vCPUs (Intel Xeon)."]}}